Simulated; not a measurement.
{"material": "amorphous Si₆₀Mg₄₀ oxide", "family": "silicate glasses and oxynitrides", "design": {"base": "Si", "second": "Mg", "second_percent": 40, "third": null, "third_percent": 0, "fourth": null, "fourth_percent": 0, "nitrogen": 0}, "nominal_atomic_percent": {"Mg": 15.38, "O": 61.54, "Si": 23.08}, "method": "One cell of this glass, which learned potentials quenched from the melt and DFT then relaxed. One cell's values scatter about the glass's. Springs kept the hot anions from pairing. So fast a quench leaves more disorder than a real glass has, and the composition may really crystallise or unmix. VASP then calculated the cells in r²SCAN+rVV10 at one k-point, without spin. A cell counts as relaxed if no force is over 0.15 eV/Å. A learned potential proposes how the ions follow a strain or a field, and directions in which it slides are pinned. That can leave one cell's modulus a fifth too high. The moduli are Voigt's averages, an upper bound. Neighbours are counted within 1.32 times the cation's usual distance to its three nearest anions, and their means are over the cations. The mean bond length averages each kind of bond's median. The formation energy is from the elements' crystals and molecules, whose runs had their own cutoff and k-meshes, with no correction. The electrons' responses are plain r²SCAN's. The spectrum is of independent electrons on a finer mesh, with the empty bands raised by HSE06's shift. Tauc's line is fitted where α is 30,000 to 200,000 per cm, and no gap is given where it ends well below the cells' lowest transitions. The index is at 633 nm, from ε∞ in a finite field, with that spectrum's dispersion.", "check_against_measurements": {"summary": "Against measurements on dense films and bulk glasses of oxides and oxynitrides, this method's mean error, and its root-mean-square error in a change, were: density 1% low and 5% (45 cases); Young's modulus 18% low and 21% (29 cases); index 1% high and 3% (34 cases); dielectric constant κ 3% low and 37% (76 cases); Tauc gap 13% low and 23% (31 cases, and 1 with no value). Over amorphous materials of all sorts, they were 1% high and 2% for 50 bond lengths, and 1% high and 13% for 53 coordination numbers. No formation energy or thermal conductivity was compared.", "properties": {"density": {"bar": "met", "least_change_taken_as_resolved": "12%"}, "Young's modulus": {"bar": "missed, with an error in a change of 21% (23% among films), against a bar of 11% and 64% for predicting no change", "least_change_taken_as_resolved": "26%"}, "refractive index": {"bar": "missed, with an error in a change of 4.1% among films, against a bar of 3.5% and 19% for predicting no change", "least_change_taken_as_resolved": "7%"}, "dielectric constant κ": {"bar": "missed, with an error in a change of 37% (45% among films), against a bar of 15% and 90% for predicting no change", "least_change_taken_as_resolved": "57%"}, "Tauc gap": {"bar": "missed, with an error in a change of 23%, against a bar of 9% and 39% for predicting no change", "least_change_taken_as_resolved": "26%"}, "mean bond length": {"bar": "missed, with an error in a change of 2.7% among films, against a bar of 2% and 22% for predicting no change", "least_change_taken_as_resolved": "4%"}, "mean coordination number": {"bar": "missed, with an error in a change of 13% (15% among films), against a bar of 10% and 69% for predicting no change", "least_change_taken_as_resolved": "17%"}}}, "atoms_in_the_cell": {"Mg": 15, "O": 61, "Si": 23}, "density_g_per_cm3": 2.514, "youngs_modulus_gpa": 70.561, "mean_coordination": 4.184, "mean_bond_length_angstrom": 1.788, "formation_energy_ev_per_atom": -2.954, "static_dielectric_constant": 6.041, "refractive_index": 1.535, "tauc_gap_ev": 5.928, "bulk_modulus_gpa": 43.608, "shear_modulus_gpa": 28.676, "electronic_dielectric_constant": 2.327, "hse06_gap_between_levels_at_gamma_ev": 5.408, "failures": [], "structure_from_the_learned_potential": {"cubic_cell_side_angstrom": 11.029, "positions_angstrom": {"Mg": [[9.236, 0.761, 3.237], [2.612, 2.64, 10.359], [9.639, 6.195, 0.948], [2.313, 4.408, 2.353], [1.348, 7.82, 9.844], [5.42, 4.933, 8.358], [2.034, 7.479, 1.621], [3.209, 1.12, 2.183], [3.619, 8.044, 7.884], [2.1, 8.946, 4.522], [9.94, 10.034, 5.602], [5.451, 9.364, 10.536], [9.168, 5.274, 9.182], [7.833, 9.206, 1.785], [9.052, 7.146, 3.717]], "O": [[1.96, 9.063, 0.298], [8.239, 3.665, 4.526], [5.45, 6.833, 7.854], [4.876, 9.606, 1.33], [5.989, 3.301, 6.969], [3.252, 5.388, 7.311], [8.902, 0.207, 9.778], [0.158, 10.467, 1.53], [2.303, 0.834, 0.539], [5.392, 9.623, 3.952], [7.596, 8.283, 8.396], [9.289, 1.259, 5.1], [3.486, 2.414, 6.66], [1.636, 8.863, 8.211], [7.32, 8.904, 10.938], [1.699, 3.9, 0.558], [9.857, 5.86, 5.025], [5.293, 2.178, 4.722], [0.708, 5.042, 3.225], [0.854, 9.75, 5.712], [8.549, 6.673, 10.406], [9.424, 8.175, 5.748], [9.928, 10.066, 3.644], [0.911, 8.336, 3.056], [2.943, 7.689, 5.983], [6.179, 0.035, 9.552], [3.599, 2.943, 2.809], [3.465, 8.111, 3.167], [8.191, 2.651, 2.251], [3.076, 6.912, 9.426], [6.149, 4.095, 3.028], [1.293, 5.103, 9.266], [0.484, 10.863, 10.026], [7.748, 6.351, 6.541], [7.211, 1.845, 11.019], [10.042, 6.287, 7.783], [6.379, 8.484, 6.01], [3.499, 5.586, 4.575], [2.119, 0.263, 7.248], [1.63, 2.471, 8.717], [5.393, 0.644, 6.967], [7.872, 0.146, 1.968], [10.538, 10.459, 7.706], [1.217, 5.573, 5.794], [3.858, 1.197, 8.956], [5.581, 6.927, 3.889], [4.509, 9.587, 8.683], [8.866, 3.304, 6.905], [7.597, 8.388, 3.537], [3.894, 4.284, 9.506], [7.365, 4.471, 8.749], [10.813, 3.42, 5.122], [8.502, 5.439, 2.498], [10.186, 4.609, 10.759], [9.636, 8.131, 1.902], [0.767, 6.487, 0.398], [3.486, 5.964, 2.035], [5.671, 1.672, 2.164], [9.806, 8.849, 9.752], [7.519, 1.815, 8.384], [3.088, 10.573, 3.221]], "Si": [[9.331, 2.837, 5.416], [7.505, 0.968, 9.711], [9.379, 6.718, 6.424], [6.775, 7.467, 7.228], [2.857, 5.386, 8.936], [0.726, 4.938, 10.798], [4.262, 9.561, 2.793], [5.15, 2.831, 3.242], [7.193, 1.534, 1.562], [4.089, 6.558, 3.396], [4.938, 0.077, 8.442], [8.292, 8.145, 9.874], [6.27, 8.338, 4.404], [2.634, 1.655, 7.859], [7.485, 3.266, 7.721], [1.331, 10.558, 0.36], [7.814, 4.098, 3.038], [10.721, 9.226, 2.523], [0.185, 4.958, 4.715], [1.109, 10.025, 7.264], [10.174, 10.369, 9.306], [5.029, 2.111, 6.308], [2.723, 6.093, 5.934]]}}, "structure_relaxed_by_dft": {"cubic_cell_side_angstrom": 10.948, "positions_angstrom": {"Mg": [[9.136, 0.797, 3.209], [2.635, 2.566, 10.278], [9.56, 6.147, 0.967], [2.321, 4.397, 2.312], [1.255, 7.713, 9.742], [5.385, 4.891, 8.334], [2.041, 7.416, 1.58], [2.959, 1.149, 2.279], [3.568, 7.972, 7.845], [2.072, 8.845, 4.481], [9.832, 10.003, 5.544], [5.395, 9.273, 10.464], [9.105, 5.211, 9.123], [7.754, 9.169, 1.77], [8.997, 7.149, 3.715]], "O": [[1.958, 8.964, 0.248], [8.13, 3.651, 4.534], [5.42, 6.791, 7.856], [4.85, 9.507, 1.34], [5.954, 3.269, 6.892], [3.272, 5.306, 7.278], [8.847, 0.192, 9.732], [0.19, 10.407, 1.484], [2.33, 0.819, 0.525], [5.304, 9.602, 3.974], [7.581, 8.263, 8.336], [9.171, 1.236, 5.094], [3.455, 2.389, 6.563], [1.594, 8.759, 8.124], [7.268, 8.846, 10.86], [1.684, 3.811, 0.561], [9.807, 5.817, 5.006], [5.289, 2.109, 4.647], [0.719, 5.04, 3.171], [0.83, 9.681, 5.63], [8.486, 6.605, 10.336], [9.35, 8.128, 5.689], [9.861, 10.032, 3.588], [0.896, 8.254, 3.007], [2.928, 7.598, 5.938], [6.128, 0.049, 9.507], [3.528, 2.92, 2.831], [3.437, 8.03, 3.156], [8.136, 2.677, 2.245], [3.029, 6.841, 9.383], [6.064, 4.107, 3.009], [1.258, 5.038, 9.2], [0.526, 10.807, 9.904], [7.699, 6.302, 6.517], [7.198, 1.921, 10.883], [9.996, 6.284, 7.768], [6.316, 8.456, 6.01], [3.518, 5.5, 4.532], [2.112, 0.242, 7.187], [1.607, 2.47, 8.639], [5.36, 0.611, 6.901], [7.821, 0.181, 1.896], [10.438, 10.386, 7.624], [1.241, 5.447, 5.766], [3.834, 1.211, 8.881], [5.577, 6.901, 3.886], [4.462, 9.505, 8.633], [8.848, 3.328, 6.878], [7.549, 8.41, 3.54], [3.873, 4.217, 9.48], [7.303, 4.41, 8.72], [10.731, 3.357, 5.004], [8.432, 5.449, 2.526], [10.08, 4.521, 10.714], [9.545, 8.094, 1.859], [0.748, 6.401, 0.41], [3.521, 5.909, 1.988], [5.629, 1.709, 2.076], [9.786, 8.771, 9.706], [7.495, 1.756, 8.251], [2.992, 10.472, 3.212]], "Si": [[9.25, 2.82, 5.386], [7.464, 0.97, 9.618], [9.329, 6.682, 6.397], [6.733, 7.429, 7.205], [2.829, 5.311, 8.895], [0.701, 4.847, 10.734], [4.205, 9.499, 2.788], [5.098, 2.806, 3.193], [7.152, 1.578, 1.503], [4.107, 6.495, 3.366], [4.902, 0.072, 8.382], [8.257, 8.087, 9.818], [6.221, 8.336, 4.403], [2.604, 1.651, 7.775], [7.441, 3.238, 7.655], [1.359, 10.468, 0.315], [7.727, 4.108, 3.046], [10.645, 9.174, 2.471], [0.197, 4.908, 4.662], [1.086, 9.937, 7.183], [10.118, 10.296, 9.23], [5.002, 2.072, 6.229], [2.737, 5.996, 5.894]]}}, "run_times": ["melt and quench on the learned potential PET-MAD-S 1.6 (with VASP's single points, to correct its pressure), 4 runs (99 atoms): 5,955 to 6,135 s each on 4 vCPUs (AMD EPYC).", "r²SCAN+rVV10 relaxation in VASP, 6 runs (99 to 101 atoms): 175 to 725 s each on 16 vCPUs (AMD EPYC, Intel Xeon).", "r²SCAN response to a field in VASP, 4 runs (99 to 101 atoms): 761 to 1,679 s each on 16 vCPUs (AMD EPYC).", "r²SCAN+rVV10 force constants in VASP, 4 runs (99 to 101 atoms): 388 to 607 s each on 16 vCPUs (AMD EPYC, Intel Xeon).", "r²SCAN+rVV10 elastic constants in VASP, 6 runs (99 to 101 atoms): 575 to 927 s each on 16 vCPUs (AMD EPYC, Intel Xeon).", "HSE06 levels in VASP, 4 runs (99 to 101 atoms): 75 to 143 s each on 16 vCPUs (AMD EPYC, Intel Xeon).", "r²SCAN optical spectrum in VASP, 4 runs (99 to 101 atoms): 360 to 590 s each on 16 vCPUs (AMD EPYC, Intel Xeon).", "melt and quench on the learned potential PET-MAD-S 1.6, 2 runs (101 atoms): 4,524 to 4,582 s each on 4 vCPUs (AMD EPYC)."]}